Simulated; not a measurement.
{"formula": "MgAg6Zn8", "space_group": "R-3", "property": "plasma frequency and Fermi velocity", "method": {"name": "r²SCAN", "program": "The DFT code and BoltzTraP2 26.3.1", "known_error": "In our tests on 28 metals, its plasma frequencies missed the measured ones by 13% in the median and were mostly too high, most of all in the magnets Fe and FeSn, at 1.7 and 2.6 times the measured."}, "notes": ["BoltzTraP2 interpolated the bands from 3290 irreducible k-points. The sums over the Fermi surface are at 300 K, without spin–orbit coupling. The plasma frequency is Drude's, unscreened. All electrons are taken to have one mean free path λ, which isn't calculated. Correlations that make electrons heavier are left out."], "values": {"plasma_frequency_eV": 5.92, "rms_fermi_velocity_1e5_m_per_s": 8.84, "resistivity_times_mean_free_path_1e-16_ohm_m2": 13.2, "lowest_plasma_frequency_eV": 5.25, "highest_plasma_frequency_eV": 7.06, "resistivity_times_mean_free_path_along_best_axis_1e-16_ohm_m2": 9.61, "resistivity_times_mean_free_path_along_worst_axis_1e-16_ohm_m2": 16.3}, "structure": {"cell": {"a": 7.329, "c": 16.048}, "sites": [["Mg", "3a", 0, 0, 0], ["Ag", "18f", 0.0249, 0.25, 0.6308], ["Zn", "6c", 0, 0, 0.2334], ["Zn", "18f", 0.0004, 0.3163, 0.1354]], "relaxed_in": "r²SCAN", "starting_structure": "a calculated one from the Alexandria database"}, "ground_state": {"method": "r²SCAN", "program": "dft", "energy_above_hull_meV_per_atom": 92, "magnetic_order": "none"}, "notes_on_the_results": {"notes": ["The plasma frequency is 5.25 eV in the ab plane and 7.06 along c, with a root mean square of 5.92. On their own k-mesh, these sums have 0.28 states per eV and atom at the Fermi level.", "The resistivity times λ is 16.3 × 10⁻¹⁶ Ω m² in the ab plane and 9.61 along c, with a harmonic mean of 13.2."]}, "run_times": {"this_property": ["r²SCAN single point with band energies, 13 runs (15 atoms, 162 k-points): from 18 s (bands at 56 k-points) to 2.1 min (bands at 822 k-points) on 16 vCPUs, summing to 13 min.", "BoltzTraP2, band interpolation and Boltzmann transport, 4 runs (15 atoms, 6 bands): from 7 s (56 irreducible k-points) to 16 s (1,150 irreducible k-points) on 4 vCPUs (AMD EPYC), summing to 47 s.", "BoltzTraP2, band interpolation and Boltzmann transport (15 atoms, 6 bands, 3,290 irreducible k-points): 28 s on 32 vCPUs (AMD EPYC).", "Together these used 3.8 vCPU-hours."]}}